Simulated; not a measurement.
{"formula": "PdPtGa2", "space_group": "P2_1", "property": "relaxed structure and formation energy", "method": {"name": "r²SCAN", "program": "our DFT code", "known_error": "On alloys and other crystals with few anions or none in our tests, it missed measured formation enthalpies by 0.05 eV per atom and volumes by 1.5% on average. Its competing phases and elements may have used any of our builds. Put on one zero, their energies agreed within 0.13 meV per atom in nine of ten, but about one magnetic run in fifty ended in another state."}, "notes": ["A learned potential took the relaxation's first steps, and DFT finished it. No distortion of lower symmetry was looked for, except any that an order of spins or orbitals brings, so the crystal may be unstable against one.", "The values with spin–orbit coupling rest on a further run, with no atom moved. All the others leave it out. In our tests on six compounds, our DFT code and VASP differed by 0.01 eV per atom on average in the coupling's effect on the formation energy.", "The hull is built from a list of measured and predicted phases of these elements, in the same method. Most of those were relaxed by a learned potential and then loosely by DFT, which in a few left the potential's cell as it was.", "In our tests the cohesive energies of 22 transition metals missed by 0.4 eV per atom on average, and a compound carries its elements' errors in proportion.", "The states at the Fermi level are averaged over about 0.1 eV.", "A label such as Ga1 counts that element's sites, in the structure's order.", "The formation energy is relative to fcc Pd (ferromagnetic in r²SCAN, unlike the real metal; the moments lower that metal by about 10 meV per Pd atom), fcc Pt and α-Ga.", "Our list of phases has no other structure of this formula, so none was compared."], "values": {"formation_energy_eV_per_atom": -0.683, "energy_above_hull_meV_per_atom": 2, "cohesive_energy_eV_per_atom": 4.55, "band_gap_eV": 0.0, "states_at_fermi_level_per_eV_per_atom": 0.22, "unenhanced_sommerfeld_coefficient_mJ_per_K2_per_mol_of_atoms": 0.51, "density_g_per_cm3": 12.36, "volume_Å3_per_atom": 14.81, "magnetic_order": "none", "formation_energy_with_spin_orbit_eV_per_atom": -0.665, "band_gap_with_spin_orbit_eV": 0.0, "states_at_fermi_level_with_spin_orbit_per_eV_per_atom": 0.22, "dimensions_of_bonding": 3, "is_polar": true, "nearest_neighbours_Å": {"Pt–Ga": 2.55, "Pd–Ga": 2.56}, "neighbours": {"Pd": "7 Ga at 2.56 to 2.73 Å, 2 Pd at 3.00 Å and 4 Pt (2 at 3.01, 1 at 3.02 and 1 at 3.03 Å)", "Pt": "7 Ga at 2.55 to 2.71 Å, 4 Pd (2 at 3.01, 1 at 3.02 and 1 at 3.03 Å) and 2 Pt at 3.04 Å", "Ga1": "3 Pd (1 at 2.57, 1 at 2.59 and 1 at 2.71 Å), 4 Pt at 2.58 to 2.70 Å and 6 Ga (2 at 3.03, 3 at 3.04 and 1 at 3.05 Å)", "Ga2": "3 Pt (1 at 2.55, 1 at 2.57 and 1 at 2.71 Å), 4 Pd at 2.56 to 2.73 Å and 6 Ga (3 at 3.04 and 3 at 3.05 Å)"}, "lowest_mixture_of_other_formulas": [{"formula": "Pd3PtGa4", "space_group": "R3", "share_of_atoms": 0.667, "formation_energy_eV_per_atom": -0.673, "structure_is_from": "OQMD"}, {"formula": "PtGa", "space_group": "P6_3/mmc", "share_of_atoms": 0.333, "formation_energy_eV_per_atom": -0.708, "structure_is_from": "Alexandria"}], "energy_above_that_mixture_meV_per_atom": 2}, "structure": {"cell": {"a": 4.911, "b": 4.911, "c": 4.913, "beta": 90.51}, "sites": [["Pd", "2a", 0.1422, 0, 0.1043], ["Pt", "2a", 0.3542, 0.287, 0.6092], ["Ga", "2a", 0.1561, 0.7998, 0.5914], ["Ga", "2a", 0.3417, 0.485, 0.0941]], "relaxed_in": "r²SCAN", "before_relaxation": {"source": "a guess, made by putting other elements into another crystal's structure, and relaxing or resizing it with learned potentials", "space_group": "P2_1", "cell": {"a": 4.912, "b": 4.913, "c": 4.915, "beta": 90.53}, "sites": [["Pd", "2a", 0.1457, 0, 0.0996], ["Pt", "2a", 0.3509, 0.2944, 0.6076], ["Ga", "2a", 0.1552, 0.8026, 0.5924], ["Ga", "2a", 0.3427, 0.49, 0.0965]]}}, "notes_on_the_results": {"notes": ["The relaxed crystal is itself among the listed phases, one built by analogy with a form of PdPtAl₂.", "No lower state came from starting with parallel spins.", "Its electrons could fill whole bands, but these overlap the next by at least 1.23 eV."]}, "run_times": {"relaxation_and_ground_state": ["The learned potential PET-MAD, first guess at the structure, which DFT may not use (8 atoms): 13 s on 4 vCPUs (Intel Xeon).", "Our DFT code, r²SCAN single point, 4 runs (8 atoms): from 15 s (250 k-points, light settings) to 28 s (250 k-points, spin-polarised, light settings) on 4 vCPUs (AMD EPYC), summing to 90 s.", "Our DFT code, r²SCAN single point (8 atoms, 686 k-points): 20 s on 16 vCPUs (AMD EPYC).", "Our DFT code, r²SCAN relaxation, 2 runs (8 atoms, 5 steps): 14 s (320 k-points) and 23 s (686 k-points) on 16 vCPUs (AMD EPYC).", "Our DFT code, r²SCAN single point with band energies (8 atoms, 360 k-points, bands at 524 k-points): 20 s on 16 vCPUs (AMD EPYC).", "Our DFT code, r²SCAN single point with density of states (8 atoms, 192 k-points, 1,536-point k-mesh for the density of states): 14 s on 16 vCPUs (AMD EPYC).", "Our DFT code, r²SCAN+SOC single point with density of states (8 atoms, 192 k-points, 1,536-point k-mesh for the density of states): 49 s on 16 vCPUs (AMD EPYC).", "Together these used 44 vCPU-minutes."]}}